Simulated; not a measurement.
{"formula": "Sr2Ti3O8", "space_group": "C2/m", "property": "point defect", "of": {"defect": "Al on Ti's site", "site": ["Ti", "2a", 0, 0, 0]}, "method": {"name": "r²SCAN supercell at one k-point, searched from several starting structures in PBEsol, relaxed in VASP, given its energies by single points in our DFT code, corrected for its size, and set against HSE06's band edges", "program": "VASP 6.6.1 for the supercells' structures, with our DFT code for their energies, our DFT code for the band edges and the permittivity, and pydefect 0.10.1 for the correction", "known_error": "Twenty-four acceptors' levels were 0.26 eV from measured ones on average, and mostly too deep; formation energies were 0.5 eV off for Schottky and Frenkel pairs, nearly all in halides, and a like calculation of neutral oxygen vacancies was 0.8 eV off. All those tests but the oxygen vacancies' had VASP's energies for the supercells, and not our DFT code's. The cells weren't relaxed again in our DFT code, which would usually change the energies only slightly. A capture's relaxation and emission peak are more sensitive to that."}, "notes": ["This Al has no valence electron left to give once the defect's charge is −1, so at +1 the further holes are on the host's atoms, some of which may have formed a new bond. Only the nearest neighbours are listed, so longer bonds may be left out. In such a compound of Ti, HSE06's gap may be too wide as well as too narrow, and the levels' depths err with it. The edges' error also passes into the formation energies of charged states, and of those with a shallow or localised carrier.", "The remaining notes are on the crystal's structure and ground state.", "In a wide-gap oxide of Ti, V, Nb, Ta, Mo or W, the gap in r²SCAN is typically 0 to 15% below the measured edge of absorption, by our tests."], "caution": "Some of these results are doubtful; see the notes after them.", "structure": {"cell": {"a": 11.724, "b": 6.137, "c": 5.12, "beta": 110.07}, "sites": [["Sr", "4i", 0.2758, 0, 0.832], ["Ti", "2a", 0, 0, 0], ["Ti", "4h", 0, 0.2652, 0.5], ["O", "4i", 0.0947, 0, 0.3994], ["O", "4i", 0.3988, 0, 0.5316], ["O", "8j", 0.0961, 0.2176, 0.8861]], "relaxed_in": "r²SCAN", "starting_structure": "a calculated one, made by putting other elements into a structure from the Materials Project or the Crystallography Open Database and relaxing it with the learned potential PET-OMat"}, "values": {"host_band_gap_eV": 4.49, "stable_charges": [1, -1], "transition_levels": [{"charges": "+1/-1", "above_valence_band_eV": 1.22, "below_conduction_band_eV": 3.28}], "formation_energy_with_fermi_level_at_valence_band_top_eV": {"+1": null, "0": 1.98, "-1": 3.09}, "formation_energy_with_fermi_level_in_mid_gap_eV": 0.85, "growth_for_these_energies": {"favours_the_defect": "most", "chemical_potentials_from_elements_at_0_K_eV": {"Al": -6.62, "Ti": -7.78}, "in_equilibrium_with": ["the phases into which the crystal would decompose, in its place", "O₂ gas at 1000 K and 1 bar", "solid SrTiO₃ from the Materials Project", "solid Al₂O₃ from the Materials Project"]}, "capture_of_a_carrier": {"charge_before": 0, "captures": "electron", "zero_phonon_line_eV": 3.38, "relaxation_energy_eV": 1.55, "mean_phonon_energy_meV": 63, "huang_rhys_factor": 24.5, "classical_barrier_to_nonradiative_capture_eV": 0.54, "emission_peak_if_radiative_eV": 1.82, "emission_width_at_300_K_eV": 0.81}}, "ground_state": {"method": "r²SCAN", "program": "our DFT code", "energy_above_hull_meV_per_atom": 46, "magnetic_order": "none"}, "notes_on_the_results": {"notes": ["Charges from +1 to −1 were calculated, in a supercell of 65 atoms whose images lie 9.5 Å apart. There, at one mean-value k-point, away from Γ, VASP relaxed eight defect structures with PBEsol, and then, with r²SCAN, the best at each charge that the defect held. A relaxation stops, often at its first step in the second functional, once it is predicted to gain under 4 meV more in the first or 8 meV in the second, and that gain is counted. One that runs out of steps may have up to 50 meV left. The size correction (after Kumagai and Oba) uses a static permittivity of 11 to 181 by axis. Of two sites it is on the one that is lowest at a charge of −1, by 0.16 eV in PBEsol. Its other charges were started only there, and on another site its levels may differ.", "Aligned by the mean electrostatic potential, HSE06's valence-band top lies 0.70 eV below r²SCAN's, and its conduction-band bottom 0.58 eV above r²SCAN's, whose gap is 3.22 eV with the supercell's settings. Unless it is said below, a deep level stays put while those edges move, so its depth changes by that edge's shift.", "The formation energies and levels are from single points in our DFT code with r²SCAN, at the same k-point, on the structures that VASP relaxed: the perfect cell's and the defect's at charges of +1, 0 and −1. The elements' energies are our DFT code's too, as the chemical potentials are. The structures, the spins, the orbitals that decide which states count and the relaxation that follows a capture are VASP's. So are r²SCAN's own gap and band edges above, and the energy by which the perfect crystal traps a carrier, which therefore compares only roughly with the energies here.", "The level (+1/−1) takes more than one electron at once (negative U), and there the charge 0 lies 0.10 eV higher.", "At a charge of −1, it has 6 O at 1.92 Å, where Ti had 6 O at 1.96 Å. At a charge of +1, it has 6 O at 1.79 to 1.95 Å, where Ti had 6 O at 1.96 Å, and lies 0.3 Å off the site.", "These energies put the crystal 46 meV per atom above its competing phases of other formulas, so it is taken as level with them, which narrows the chemical potentials' range or fixes them.", "At a charge of 0 the defect can capture an electron from the conduction-band bottom, which frees 3.38 eV. The atoms then move, by 2.5 amu^½ Å in mass-weighted distance, and give 1.55 eV to phonons, so the emission peaks at 1.82 eV. Of that relaxation, 0.42 eV is the correction for the cell's size, mostly for the ions' polarisation beyond it. The motion and its forces are only those within the cell. By the forces that set off that motion, the phonons' mean energy is 63 meV, and so the Huang–Rhys factor is 24. That makes the band 0.74 eV wide at half its height in the cold, and 0.81 eV at 300 K. The two states' parabolas cross 0.54 eV up, which is the classical barrier to capture without light. Any error in HSE06's gap passes into these energies. This capture is at the level (0/−1), 1.12 eV above the valence-band top and 3.38 eV below the conduction-band bottom. That isn't among the levels above, since the state at a charge of 0 misses being stable by 0.10 eV where it comes nearest. In that state, with one unpaired electron and 86% of the atoms' spin on two O, it has 6 O at 1.86 to 1.96 Å, where Ti had 6 O at 1.96 Å. Stiff modes rule the phonons' mean energy, so the Huang–Rhys factor is a lower bound. The electron is taken from its band's edge, though by this method it first traps itself in this crystal, by 0.63 eV, which would lower the zero-phonon line by as much. In our tests in GaN, this method's emission peaks were 0.15 to 0.9 eV too low.", "O₂ is taken as no richer than at 1000 K and 1 bar, and all else is at 0 K. With the Fermi level less than 1.40 eV below the conduction-band bottom its energy is below zero, so it would form until it had pushed the Fermi level back.", "With two or more holes, this defect may have a lower structure than the search found, since two O atoms can then bond, and not every pair was tried. So the values that this is likeliest to change aren't given, and the others are for the structures that were found."]}, "run_times": {"this_property": ["Our DFT code, r²SCAN single point, 5 runs: from 4 s (13 atoms, 60 k-points) to 79 s (65 atoms, 1 k-point, spin-polarised) on 4 vCPUs, summing to 3.7 min.", "Our DFT code, HSE06 single point with band energies (13 atoms, 30 k-points, bands at 10 k-points): 75 s on 16 vCPUs (AMD EPYC).", "Our DFT code, r²SCAN single point with band energies (13 atoms, 135 k-points, bands at 4 k-points): 9 s on 4 vCPUs (AMD EPYC).", "Our DFT code, r²SCAN DFPT Γ-point phonons, permittivity and Born charges with their ground state (13 atoms, 60 k-points, further k-points of its own for the field's response): 26 s on 16 vCPUs (AMD EPYC).", "Our DFT code, r²SCAN DFPT Γ-point phonons with their ground state (13 atoms, 216 k-points): 36 s on 16 vCPUs (AMD EPYC).", "pydefect, finite-size charge corrections, 9 runs: 2 to 4 s each on 4 vCPUs (AMD EPYC), summing to 25 s.", "Its runs, timed or not, include those on the perfect crystal, and any on an element, but not those behind its hull of competing phases."]}}